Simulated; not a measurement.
{"material": "amorphous La₀.₆Ta₀.₄O₁.₉ on GaAs", "family": "amorphous insulators on silicon, germanium and other cubic channels", "design": {"channel": "GaAs", "host": "La", "guest": "Ta", "share": 0.4, "nitrogen": 0}, "what": "one periodic stack of amorphous La₀.₆Ta₀.₄O₁.₉ and GaAs(001), with two interfaces", "formula": "Ga48La24Ta16As40O88", "method": "A stack is periodic, with two abrupt interfaces on GaAs(001), and has no native oxide, interlayer, hydrogen or fixed charge. Both of the channel's faces end in Ga. The insulator has just enough extra anions to take the electrons of the faces' cut bonds. The insulator was melted and quenched between the faces by the learned potential PET-MAD, with every mass set to 25 u, under restraints that keep the channel whole, its back bonds free of anions, the anions apart and the film unpolarised. Then r²SCAN relaxed it for up to about eight steps at one k-point, with the channel's inner planes held, and lined up the two sides by the potentials at their atoms. The insulator's edges are medians over 6 cells of the glass alone, which PET-MAD quenched and r²SCAN relaxed. They are from PBE0 with 1/ε∞ of exact exchange, in one snapshot of PET-MAD's zero-point and 300 K vibrations. The channel's edges are HSE06's at r²SCAN's lattice, with the valence edge raised as spin–orbit coupling raises r²SCAN's. The code is our DFT code, but for the channel's lattice and spin–orbit shift and the glass's ε∞, which are VASP's.", "check_against_measurements": {"summary": "This method failed its check, against internal photoemission from one group on 12 channels and photoemission from seven groups on silicon. Between channels, a change in the insulator's conduction edge over the channel's valence edge was 0.68 eV off (root mean square), where 0.5 was allowed and predicting no change gives 0.70. A change of insulator was 0.69 eV off for electrons, against 0.64, and 0.87 for holes, against 0.92. Without silica, both were about twice as far off as predicting no change. Against internal photoemission, the conduction edges of insulators other than silica lay 0.5 eV too low on silicon, on average, and 0.5 eV too high on germanium. Barriers for holes were 0.7 eV too high on average, and Al₂O₃'s and HfO₂'s on silicon 0.9 to 2.3 eV too high. Nine of the alloy channels weren't compared, SiGe among them. The channel's gap, which the barrier for electrons subtracts, is unchecked, as are the density, the permittivity and the bonds.", "properties": {}}, "caveats": ["The potential feels no long-range field, and it sets where the ions near the interface end up, and so the interface's dipole. Melting eight pairs again in r²SCAN moved their mean barriers by up to 0.7 eV, and the standard errors leave that out.", "A stack has a gap if r²SCAN gives it over 0.3 eV at its one k-point. The others are averaged in, and the mean is unsound if they are the majority.", "By our own rule, a cell is partly crystallised if its cations' strongest Bragg peak is over half a perfect crystal's. Glassy ones have 0.15 to 0.4 of it, and some lie between.", "The hybrid's gaps of these glasses can miss those of real films by about 2 eV either way. Silica's is 9.9 eV against a measured 8.9 (Afanas'ev and Stesmans, 2000)."], "against_photoemission": "This very pair wasn't compared. In the check's AlLaO₃ on GaAs, the insulator's conduction edge over the channel's valence edge is 0.48 eV above one group's measured value, and the barrier for holes is 0.13 eV below what follows from that group's gap of the insulator. This design may miss by another amount.", "this_stack": {"electron_barrier_ev": 1.82, "hole_barrier_ev": 2.821, "r2scan_gap_at_one_k_point_ev": 1.77}, "mean_of_all_stacks": {"electron_barrier_ev": 2.02, "hole_barrier_ev": 2.621, "percent_with_a_gap": 100.0}, "partly_crystallised": false, "strongest_bragg_peak_of_the_cations": 0.223, "mean_atom_of_the_channel_faces": {"bonds_to_insulator_anions": 2.0, "bonds_to_insulator_cations": 0.0, "bonds_along_the_face": 0.0, "share_with_under_four_bonds": 0.062}, "largest_force_left_ev_angstrom": 0.127, "quench_ps": 13.8, "structure_from_learned_potential": {"lattice_angstrom": [[11.336, 0.0, 0.0], [0.0, 11.336, 0.0], [0.0, 0.0, 31.612]], "sites_fractional": [["Ga", 0.9499, 0.9757, 0.4601], ["Ga", 0.2523, 0.2443, 0.4564], ["Ga", 0.9918, 0.4935, 0.4452], ["Ga", 0.2854, 0.8086, 0.4354], ["Ga", 0.4828, 0.001, 0.4479], ["Ga", 0.7735, 0.284, 0.4512], ["Ga", 0.5362, 0.5574, 0.4572], ["Ga", 0.738, 0.7641, 0.4462], ["As", 0.1295, 0.3702, 0.4063], ["As", 0.3703, 0.134, 0.4043], ["As", 0.1128, 0.8911, 0.4035], ["As", 0.3783, 0.6302, 0.408], ["As", 0.6242, 0.3923, 0.4101], ["As", 0.8708, 0.1258, 0.4083], ["As", 0.6181, 0.8863, 0.4022], ["As", 0.8744, 0.6344, 0.4044], ["Ga", 0.0022, 0.2479, 0.3607], ["Ga", 0.2489, 0.0049, 0.3583], ["Ga", 0.0044, 0.7524, 0.3585], ["Ga", 0.2507, 0.4987, 0.3603], ["Ga", 0.5023, 0.2571, 0.3611], ["Ga", 0.7516, 0.0042, 0.359], ["Ga", 0.5007, 0.7517, 0.3584], ["Ga", 0.7512, 0.5042, 0.3599], ["As", 0.125, 0.125, 0.3138], ["As", 0.375, 0.375, 0.3138], ["As", 0.125, 0.625, 0.3138], ["As", 0.375, 0.875, 0.3138], ["As", 0.625, 0.125, 0.3138], ["As", 0.875, 0.375, 0.3138], ["As", 0.625, 0.625, 0.3138], ["As", 0.875, 0.875, 0.3138], ["Ga", 0.0, 0.0, 0.269], ["Ga", 0.25, 0.25, 0.269], ["Ga", 0.0, 0.5, 0.269], ["Ga", 0.25, 0.75, 0.269], ["Ga", 0.5, 0.0, 0.269], ["Ga", 0.75, 0.25, 0.269], ["Ga", 0.5, 0.5, 0.269], ["Ga", 0.75, 0.75, 0.269], ["As", 0.125, 0.375, 0.2241], ["As", 0.375, 0.125, 0.2241], ["As", 0.125, 0.875, 0.2241], ["As", 0.375, 0.625, 0.2241], ["As", 0.625, 0.375, 0.2241], ["As", 0.875, 0.125, 0.2241], ["As", 0.625, 0.875, 0.2241], ["As", 0.875, 0.625, 0.2241], ["Ga", 0.0, 0.25, 0.1793], ["Ga", 0.25, 0.0, 0.1793], ["Ga", 0.0, 0.75, 0.1793], ["Ga", 0.25, 0.5, 0.1793], ["Ga", 0.5, 0.25, 0.1793], ["Ga", 0.75, 0.0, 0.1793], ["Ga", 0.5, 0.75, 0.1793], ["Ga", 0.75, 0.5, 0.1793], ["As", 0.125, 0.125, 0.1345], ["As", 0.375, 0.375, 0.1345], ["As", 0.125, 0.625, 0.1345], ["As", 0.375, 0.875, 0.1345], ["As", 0.625, 0.125, 0.1345], ["As", 0.875, 0.375, 0.1345], ["As", 0.625, 0.625, 0.1345], ["As", 0.875, 0.875, 0.1345], ["Ga", 0.0036, 0.9962, 0.0918], ["Ga", 0.2541, 0.248, 0.0896], ["Ga", 0.0017, 0.5005, 0.0865], ["Ga", 0.2517, 0.7474, 0.0905], ["Ga", 0.5037, 0.9961, 0.0869], ["Ga", 0.7529, 0.2458, 0.0906], ["Ga", 0.5053, 0.496, 0.0911], ["Ga", 0.754, 0.7448, 0.0846], ["As", 0.137, 0.3763, 0.0441], ["As", 0.3746, 0.1216, 0.0417], ["As", 0.1194, 0.8662, 0.046], ["As", 0.3867, 0.6278, 0.048], ["As", 0.6237, 0.3639, 0.046], ["As", 0.888, 0.1263, 0.048], ["As", 0.6279, 0.8732, 0.0372], ["As", 0.8836, 0.6184, 0.0336], ["Ga", 0.034, 0.2274, 0.0033], ["Ga", 0.2297, 0.003, 0.0032], ["Ga", 0.9874, 0.7846, 0.9901], ["Ga", 0.2795, 0.4931, 0.0032], ["Ga", 0.4768, 0.2692, 0.9986], ["Ga", 0.7854, 0.992, 0.0022], ["Ga", 0.5229, 0.7128, 0.9955], ["Ga", 0.7359, 0.4853, 0.9973], ["O", 0.6449, 0.455, 0.7921], ["La", 0.9387, 0.4111, 0.9021], ["O", 0.3793, 0.8893, 0.4709], ["Ta", 0.4879, 0.4228, 0.6595], ["Ta", 0.6568, 0.6657, 0.6806], ["La", 0.5832, 0.1256, 0.6499], ["La", 0.1509, 0.3104, 0.7187], ["O", 0.2161, 0.2225, 0.6492], ["O", 0.1716, 0.1348, 0.4911], ["O", 0.0645, 0.5659, 0.4911], ["Ta", 0.2548, 0.2799, 0.5958], ["O", 0.501, 0.9722, 0.7143], ["O", 0.567, 0.5998, 0.6344], ["O", 0.1566, 0.4401, 0.7837], ["O", 0.8214, 0.4485, 0.6558], ["La", 0.5249, 0.2925, 0.5271], ["La", 0.7343, 0.0482, 0.5349], ["Ta", 0.2077, 0.0114, 0.785], ["O", 0.1766, 0.0045, 0.8431], ["O", 0.8642, 0.8772, 0.9707], ["O", 0.7425, 0.3889, 0.9469], ["O", 0.0706, 0.9209, 0.7744], ["O", 0.4627, 0.2894, 0.6892], ["Ta", 0.7621, 0.3944, 0.6007], ["O", 0.2342, 0.8698, 0.6386], ["O", 0.3233, 0.347, 0.4927], ["O", 0.7813, 0.9989, 0.6076], ["O", 0.5393, 0.2298, 0.945], ["O", 0.8262, 0.2524, 0.5841], ["O", 0.0235, 0.1464, 0.6972], ["La", 0.9595, 0.7313, 0.5254], ["O", 0.8591, 0.6092, 0.7612], ["O", 0.2927, 0.9149, 0.9584], ["La", 0.072, 0.1283, 0.9059], ["La", 0.7702, 0.3762, 0.7314], ["O", 0.8646, 0.7463, 0.595], ["O", 0.0585, 0.9074, 0.5809], ["O", 0.4361, 0.7235, 0.9438], ["O", 0.1511, 0.4836, 0.6727], ["O", 0.8969, 0.4791, 0.5766], ["O", 0.0746, 0.3053, 0.8687], ["La", 0.57, 0.6665, 0.5559], ["Ta", 0.8765, 0.0946, 0.7196], ["O", 0.9185, 0.9298, 0.6743], ["La", 0.1043, 0.0345, 0.6426], ["O", 0.242, 0.0054, 0.71], ["O", 0.6038, 0.7237, 0.732], ["O", 0.4642, 0.534, 0.5095], ["La", 0.9771, 0.5693, 0.6384], ["Ta", 0.2199, 0.7996, 0.5844], ["La", 0.9528, 0.787, 0.7365], ["O", 0.6111, 0.5023, 0.7039], ["O", 0.928, 0.9707, 0.8723], ["O", 0.4243, 0.3837, 0.795], ["O", 0.1094, 0.1552, 0.5768], ["O", 0.8329, 0.8666, 0.4796], ["O", 0.4244, 0.9934, 0.6359], ["O", 0.8875, 0.1947, 0.7653], ["O", 0.3553, 0.1885, 0.5652], ["Ta", 0.4683, 0.7164, 0.8727], ["Ta", 0.366, 0.9209, 0.6864], ["O", 0.7193, 0.8705, 0.8261], ["O", 0.4846, 0.8846, 0.8697], ["La", 0.4731, 0.555, 0.7625], ["O", 0.2499, 0.9486, 0.5511], ["O", 0.9129, 0.4804, 0.8296], ["O", 0.626, 0.3428, 0.8736], ["Ta", 0.7047, 0.2111, 0.919], ["O", 0.6505, 0.6613, 0.4795], ["La", 0.7599, 0.8617, 0.8991], ["Ta", 0.2559, 0.754, 0.9407], ["Ta", 0.007, 0.5186, 0.7838], ["La", 0.81, 0.0798, 0.8239], ["O", 0.1191, 0.6778, 0.5646], ["O", 0.0651, 0.8944, 0.4957], ["O", 0.2714, 0.7535, 0.8827], ["O", 0.5862, 0.1376, 0.5777], ["O", 0.3904, 0.3968, 0.9771], ["O", 0.4146, 0.5544, 0.8747], ["Ta", 0.2447, 0.6279, 0.6773], ["Ta", 0.8105, 0.8596, 0.6334], ["O", 0.9933, 0.2878, 0.9526], ["O", 0.6522, 0.4523, 0.5615], ["O", 0.7168, 0.2391, 0.5027], ["O", 0.3485, 0.9302, 0.786], ["O", 0.6232, 0.6759, 0.8888], ["O", 0.0606, 0.6759, 0.7932], ["La", 0.0584, 0.8154, 0.8534], ["O", 0.2683, 0.6485, 0.6218], ["O", 0.2086, 0.1784, 0.7773], ["O", 0.6217, 0.3407, 0.6353], ["O", 0.7509, 0.0992, 0.959], ["O", 0.0951, 0.701, 0.6893], ["O", 0.9445, 0.0811, 0.5148], ["O", 0.8224, 0.9672, 0.7526], ["O", 0.9705, 0.4193, 0.7347], ["La", 0.7471, 0.6364, 0.8227], ["O", 0.6542, 0.8224, 0.6512], ["O", 0.12, 0.1017, 0.9801], ["O", 0.2287, 0.6003, 0.9628], ["O", 0.7567, 0.1754, 0.6924], ["O", 0.3491, 0.7548, 0.7025], ["O", 0.534, 0.0783, 0.4952], ["O", 0.6542, 0.2044, 0.7883], ["La", 0.2565, 0.3058, 0.8374], ["O", 0.0859, 0.7834, 0.9413], ["Ta", 0.5617, 0.3073, 0.819], ["La", 0.5497, 0.8984, 0.784], ["La", 0.2548, 0.5282, 0.5204], ["O", 0.6219, 0.5924, 0.9777], ["O", 0.6532, 0.0904, 0.8817], ["La", 0.4261, 0.0715, 0.899], ["O", 0.8997, 0.3772, 0.4711], ["O", 0.3737, 0.518, 0.6957], ["O", 0.2668, 0.1774, 0.8989], ["O", 0.508, 0.7051, 0.8133], ["O", 0.8229, 0.6915, 0.6772], ["O", 0.88, 0.7176, 0.8715], ["O", 0.3795, 0.3941, 0.6123], ["La", 0.4507, 0.9767, 0.5537], ["La", 0.9743, 0.3063, 0.5359], ["O", 0.158, 0.3911, 0.5666], ["Ta", 0.108, 0.0297, 0.5318], ["La", 0.5307, 0.4703, 0.9251], ["O", 0.4484, 0.1981, 0.8415], ["O", 0.8429, 0.2295, 0.8852], ["O", 0.3646, 0.7549, 0.5591], ["O", 0.6175, 0.8604, 0.55]]}, "structure_after_r2scan": {"lattice_angstrom": [[11.336, 0.0, 0.0], [0.0, 11.336, 0.0], [0.0, 0.0, 31.612]], "sites_fractional": [["Ga", 0.9441, 0.9772, 0.4593], ["Ga", 0.253, 0.2388, 0.4542], ["Ga", 0.982, 0.4881, 0.4437], ["Ga", 0.2797, 0.808, 0.4359], ["Ga", 0.4829, 0.9986, 0.4465], ["Ga", 0.7681, 0.2781, 0.4511], ["Ga", 0.53, 0.5598, 0.4588], ["Ga", 0.7359, 0.7607, 0.4468], ["As", 0.1284, 0.3699, 0.4059], ["As", 0.3699, 0.13, 0.4022], ["As", 0.1112, 0.8916, 0.402], ["As", 0.3754, 0.6305, 0.4074], ["As", 0.6199, 0.3921, 0.411], ["As", 0.8672, 0.1241, 0.4075], ["As", 0.6185, 0.8837, 0.4018], ["As", 0.8706, 0.6329, 0.4033], ["Ga", 0.0007, 0.2465, 0.3609], ["Ga", 0.2483, 0.0024, 0.3574], ["Ga", 0.0035, 0.7509, 0.3584], ["Ga", 0.2501, 0.4983, 0.3603], ["Ga", 0.5027, 0.2572, 0.3613], ["Ga", 0.7505, 0.0025, 0.3586], ["Ga", 0.4996, 0.7509, 0.3585], ["Ga", 0.7479, 0.5014, 0.3601], ["As", 0.125, 0.125, 0.3138], ["As", 0.375, 0.375, 0.3138], ["As", 0.125, 0.625, 0.3138], ["As", 0.375, 0.875, 0.3138], ["As", 0.625, 0.125, 0.3138], ["As", 0.875, 0.375, 0.3138], ["As", 0.625, 0.625, 0.3138], ["As", 0.875, 0.875, 0.3138], ["Ga", 0.0, 0.0, 0.269], ["Ga", 0.25, 0.25, 0.269], ["Ga", 0.0, 0.5, 0.269], ["Ga", 0.25, 0.75, 0.269], ["Ga", 0.5, 0.0, 0.269], ["Ga", 0.75, 0.25, 0.269], ["Ga", 0.5, 0.5, 0.269], ["Ga", 0.75, 0.75, 0.269], ["As", 0.125, 0.375, 0.2241], ["As", 0.375, 0.125, 0.2241], ["As", 0.125, 0.875, 0.2241], ["As", 0.375, 0.625, 0.2241], ["As", 0.625, 0.375, 0.2241], ["As", 0.875, 0.125, 0.2241], ["As", 0.625, 0.875, 0.2241], ["As", 0.875, 0.625, 0.2241], ["Ga", 0.0, 0.25, 0.1793], ["Ga", 0.25, 0.0, 0.1793], ["Ga", 0.0, 0.75, 0.1793], ["Ga", 0.25, 0.5, 0.1793], ["Ga", 0.5, 0.25, 0.1793], ["Ga", 0.75, 0.0, 0.1793], ["Ga", 0.5, 0.75, 0.1793], ["Ga", 0.75, 0.5, 0.1793], ["As", 0.125, 0.125, 0.1345], ["As", 0.375, 0.375, 0.1345], ["As", 0.125, 0.625, 0.1345], ["As", 0.375, 0.875, 0.1345], ["As", 0.625, 0.125, 0.1345], ["As", 0.875, 0.375, 0.1345], ["As", 0.625, 0.625, 0.1345], ["As", 0.875, 0.875, 0.1345], ["Ga", 0.0027, 0.9966, 0.0916], ["Ga", 0.2529, 0.2481, 0.0898], ["Ga", 0.0004, 0.5013, 0.0865], ["Ga", 0.2502, 0.7484, 0.0903], ["Ga", 0.5029, 0.9961, 0.0869], ["Ga", 0.7527, 0.2453, 0.0903], ["Ga", 0.5061, 0.4945, 0.0913], ["Ga", 0.7533, 0.7447, 0.0843], ["As", 0.1333, 0.3744, 0.0446], ["As", 0.3712, 0.1203, 0.0422], ["As", 0.1149, 0.8645, 0.0456], ["As", 0.3844, 0.625, 0.0495], ["As", 0.6209, 0.3615, 0.0458], ["As", 0.8862, 0.1252, 0.0475], ["As", 0.6252, 0.8722, 0.0373], ["As", 0.8817, 0.6182, 0.0334], ["Ga", 0.0314, 0.2265, 0.0026], ["Ga", 0.225, 0.0025, 0.0033], ["Ga", 0.9824, 0.7851, 0.9883], ["Ga", 0.2735, 0.4935, 0.0044], ["Ga", 0.4708, 0.2686, 0.9989], ["Ga", 0.7819, 0.991, 0.0019], ["Ga", 0.5199, 0.7082, 0.9974], ["Ga", 0.7332, 0.4836, 0.9975], ["O", 0.6318, 0.459, 0.7953], ["La", 0.9251, 0.41, 0.9013], ["O", 0.3808, 0.8856, 0.4692], ["Ta", 0.4699, 0.4112, 0.6604], ["Ta", 0.6612, 0.6285, 0.6774], ["La", 0.58, 0.121, 0.6481], ["La", 0.1393, 0.3054, 0.7173], ["O", 0.1979, 0.2236, 0.6469], ["O", 0.1683, 0.1352, 0.4888], ["O", 0.0471, 0.5593, 0.4902], ["Ta", 0.244, 0.2788, 0.5937], ["O", 0.5061, 0.9609, 0.7062], ["O", 0.5495, 0.5739, 0.6356], ["O", 0.1441, 0.4407, 0.7818], ["O", 0.7731, 0.4927, 0.6577], ["La", 0.5235, 0.2843, 0.5262], ["La", 0.7321, 0.0392, 0.5368], ["Ta", 0.2049, 0.0066, 0.7819], ["O", 0.1648, 0.9857, 0.8389], ["O", 0.8573, 0.876, 0.9696], ["O", 0.7367, 0.3858, 0.9471], ["O", 0.0653, 0.9334, 0.763], ["O", 0.4447, 0.2711, 0.6861], ["Ta", 0.7447, 0.3996, 0.6028], ["O", 0.222, 0.8763, 0.6388], ["O", 0.3376, 0.3389, 0.4873], ["O", 0.751, 0.9857, 0.6128], ["O", 0.5298, 0.2264, 0.9454], ["O", 0.8086, 0.2544, 0.5887], ["O", 0.0087, 0.1491, 0.696], ["La", 0.9676, 0.7343, 0.5241], ["O", 0.8444, 0.6011, 0.7588], ["O", 0.2909, 0.9112, 0.9598], ["La", 0.0581, 0.1287, 0.9054], ["La", 0.7555, 0.365, 0.7413], ["O", 0.8776, 0.748, 0.5953], ["O", 0.0588, 0.9039, 0.5778], ["O", 0.4279, 0.7097, 0.9469], ["O", 0.1367, 0.4775, 0.672], ["O", 0.8963, 0.4706, 0.5851], ["O", 0.0658, 0.3071, 0.869], ["La", 0.565, 0.6725, 0.5591], ["Ta", 0.8647, 0.0891, 0.7191], ["O", 0.9056, 0.9347, 0.6754], ["La", 0.0919, 0.0358, 0.6429], ["O", 0.2461, 0.0136, 0.7073], ["O", 0.6051, 0.7001, 0.7278], ["O", 0.4533, 0.5454, 0.5105], ["La", 0.9669, 0.5691, 0.6454], ["Ta", 0.2188, 0.8054, 0.5829], ["La", 0.9354, 0.7908, 0.7393], ["O", 0.5885, 0.4758, 0.7062], ["O", 0.9144, 0.9667, 0.8716], ["O", 0.413, 0.385, 0.7959], ["O", 0.0986, 0.1527, 0.5753], ["O", 0.8319, 0.8632, 0.479], ["O", 0.4154, 0.9973, 0.6318], ["O", 0.8807, 0.1843, 0.7668], ["O", 0.3461, 0.1879, 0.5634], ["Ta", 0.4572, 0.7124, 0.8708], ["Ta", 0.3585, 0.9206, 0.6814], ["O", 0.709, 0.8584, 0.8245], ["O", 0.493, 0.8745, 0.8826], ["La", 0.4602, 0.5534, 0.7606], ["O", 0.2479, 0.9464, 0.546], ["O", 0.9002, 0.4677, 0.8258], ["O", 0.615, 0.3417, 0.8754], ["Ta", 0.6957, 0.2098, 0.9197], ["O", 0.6486, 0.658, 0.4794], ["La", 0.7349, 0.8553, 0.8992], ["Ta", 0.2556, 0.7515, 0.9421], ["Ta", 0.9939, 0.5179, 0.7814], ["La", 0.7966, 0.0738, 0.8243], ["O", 0.1562, 0.6949, 0.5438], ["O", 0.0624, 0.9001, 0.4919], ["O", 0.2704, 0.7504, 0.8836], ["O", 0.5795, 0.1343, 0.5748], ["O", 0.3848, 0.3975, 0.9785], ["O", 0.404, 0.5504, 0.876], ["Ta", 0.2282, 0.6251, 0.6778], ["Ta", 0.8028, 0.8438, 0.6349], ["O", 0.9881, 0.2887, 0.9525], ["O", 0.6554, 0.4539, 0.5587], ["O", 0.7221, 0.2344, 0.5041], ["O", 0.3528, 0.9328, 0.7813], ["O", 0.6115, 0.6632, 0.8865], ["O", 0.0341, 0.6768, 0.7982], ["La", 0.0444, 0.8093, 0.8595], ["O", 0.1979, 0.6549, 0.6217], ["O", 0.2015, 0.1737, 0.7774], ["O", 0.6055, 0.3338, 0.6328], ["O", 0.7441, 0.101, 0.9601], ["O", 0.0884, 0.686, 0.7016], ["O", 0.9388, 0.0795, 0.5144], ["O", 0.7947, 0.9647, 0.7519], ["O", 0.957, 0.4164, 0.7319], ["La", 0.7402, 0.6331, 0.8232], ["O", 0.6497, 0.7718, 0.6399], ["O", 0.1161, 0.1005, 0.9792], ["O", 0.2158, 0.6033, 0.9664], ["O", 0.747, 0.1785, 0.6948], ["O", 0.3397, 0.7515, 0.6966], ["O", 0.5347, 0.0795, 0.4928], ["O", 0.6487, 0.2168, 0.7887], ["La", 0.2448, 0.3024, 0.8357], ["O", 0.0818, 0.7845, 0.94], ["Ta", 0.5493, 0.3105, 0.821], ["La", 0.5544, 0.884, 0.7723], ["La", 0.245, 0.5154, 0.5126], ["O", 0.6237, 0.5946, 0.9781], ["O", 0.6443, 0.0874, 0.8825], ["La", 0.4189, 0.0677, 0.899], ["O", 0.8956, 0.3692, 0.4695], ["O", 0.3548, 0.5104, 0.695], ["O", 0.2521, 0.1661, 0.8949], ["O", 0.4882, 0.7093, 0.8117], ["O", 0.8254, 0.7078, 0.6792], ["O", 0.8644, 0.7099, 0.8761], ["O", 0.3631, 0.3938, 0.6115], ["La", 0.446, 0.9778, 0.5523], ["La", 0.9537, 0.304, 0.538], ["O", 0.1508, 0.3826, 0.5599], ["Ta", 0.1055, 0.032, 0.5299], ["La", 0.5234, 0.474, 0.9263], ["O", 0.4404, 0.1959, 0.8413], ["O", 0.8332, 0.2255, 0.8848], ["O", 0.3794, 0.7719, 0.5741], ["O", 0.6166, 0.8601, 0.5458]]}, "definitions": "The barrier for holes is the channel's valence edge less the insulator's, and that for electrons is the insulator's conduction edge less the channel's. By our own rule, the glass's valence edge passes over one filled level for every 20 anions, which in oxides usually puts it 0.2 to 0.7 eV under the highest, and with nitrogen can put it further. Its conduction edge passes over up to as many empty levels that are spread over fewer than ten atoms.", "run_times": ["r²SCAN and HSE06 on the channel's crystal in our DFT code (8 atoms): 46 s on 16 vCPUs (Intel Xeon).", "melt, quench and vibrations of the glass with PET-MAD, 6 runs (93 atoms): 707 to 1,874 s each on 4 vCPUs (AMD EPYC, Intel Xeon).", "r²SCAN relaxation of the glass in our DFT code, 6 runs (93 atoms): 169 to 746 s each on 16 vCPUs (AMD EPYC, Intel Xeon).", "levels of the glass in our DFT code, once with HSE06 and twice with dielectric-dependent PBE0, 6 runs (93 atoms): 213 to 417 s each on 16 vCPUs (AMD EPYC, Intel Xeon).", "melt and quench of the insulator on the channel with PET-MAD, 10 runs (216 atoms): 436 to 1,145 s each on 16 vCPUs (AMD EPYC, Intel Xeon).", "r²SCAN relaxation of the stack in our DFT code, 10 runs (216 atoms): 222 to 1,142 s each on 16 vCPUs (AMD EPYC, Intel Xeon)."]}